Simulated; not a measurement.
{"formula": "KPbCoCl5", "space_group": "C2/c", "property": "altermagnetism and spin splitting", "method": {"name": "r²SCAN+U+rVV10 (U = 2.3 eV on Co)", "program": "dft", "known_error": "Its classing of a given order agreed with a second analysis for all 137 antiferromagnets in our tests, so it is as sure as the calculated order and structure."}, "notes": ["These values belong to the calculated collinear order, which may well not be the real one, and another order would have others.", "The values leave out spin–orbit coupling.", "The remaining notes are on the crystal's structure and ground state.", "In our tests on five chlorides and bromides, the gap in r²SCAN with a U was up to 1.5 eV too narrow.", "With spin–orbit coupling a gap in r²SCAN+U+rVV10 is usually too narrow, so it needn't be nearer the real one than the gap without.", "r²SCAN+U+rVV10 can choose the wrong magnetic order, or give one to a crystal that really has none."], "values": {"is_altermagnet": false, "largest_spin_moment_within_a_sphere_μB": 2.59}, "structure": {"cell": {"a": 8.876, "b": 12.108, "c": 9.693, "beta": 112.74}, "sites": [["K", "4e", 0, 0.3602, 0.25], ["Pb", "4a", 0, 0, 0], ["Co", "4e", 0, 0.684, 0.25], ["Cl", "4e", 0, 0.1113, 0.25], ["Cl", "8f", 0.1351, 0.2093, 0.6421], ["Cl", "8f", 0.1639, 0.4272, 0.9408]], "relaxed_in": "r²SCAN+U+rVV10 (U = 2.3 eV on Co)", "starting_structure": "a calculated one from the Alexandria database"}, "ground_state": {"method": "r²SCAN+U+rVV10", "program": "dft", "energy_above_hull_meV_per_atom": 69, "magnetic_order": "antiferromagnetic"}, "notes_on_the_results": {"notes": ["In the calculated order, spins are opposed in all of the Co–Co pairs at 5.40 Å and in all at 6.58 Å. The real crystal's pattern can be another.", "It isn't an altermagnet, since an inversion takes one spin's atoms to the other's, which makes the two spins' bands the same at every k-point. None of the orders that were searched is one."]}}